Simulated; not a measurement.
{"material": "amorphous SiO₂/largely crystalline HfO₂ with an oxide layer of 75% V and 25% Ge", "family": "dipole layers between amorphous silica and largely crystalline hafnia", "design": {"dopant": "Ge", "codopant": "V", "share": 75}, "added_cations_1e14_per_cm2": {"Ge": 1.81, "V": 5.44}, "method": "Learned potentials made this structure. NEP89 quenched the two films, and PET-MAD relaxed them, and then, with every mass set to 25 u, melted the middle of the stack at 5000 K, held it at 3200 K for 4.5 ps, cooled it to 1400 K in 9 ps and then to 100 K, and relaxed it. r²SCAN at 500 eV (PAW, Γ point, dipole correction) then relaxed it for up to 12 steps, towards 0.12 eV/Å. Atoms tagged 0 stayed where the potentials put them, and those tagged 2 moved as one body. The undoped stacks' and crystalline oxides' values were calculated beforehand in the DFT code, with the same PAW files. A threshold shift is the vacuum step of a blank, which is the same stack with a layer of HfO₂, less this stack's.", "check_against_measurements": "This method missed its check: for six elements, differences between mean shifts were 0.32 V off, where 0.25 was allowed and predicting no change gives 0.44. That supports a large change's direction, and not its size. The other quantities are unchecked. No measured shift was compared for Ge. No measured shift was compared for V.", "limits": "There is no silicon channel, gate metal or fixed charge, and the layer was put at the interface by hand. The potentials have no explicit long-range electrostatics. PET-MAD's energies favour large dipoles more than r²SCAN's do, so it probably exaggerates differences between layers. The slab's free faces can set its gap. The melt's height is fixed by an assumed volume for each oxide, which the added thickness mostly repeats.", "note": "This is one small glass. Its step scatters from glass to glass by 0.6 to 1.2 V, depending on the layer, so only the mean of many is a prediction. A state's shares are as the DFT code divides it among the atoms, and another division would give other shares.", "zero_of_the_shifts": "The blank only adds HfO₂ to HfO₂, which should shift nothing, yet its vacuum step lies 0.26 ± 0.05 V from that of the stack with no layer, for an unknown cause. So the zero of these shifts is unsure by about that much, and those from the blank were mostly more negative than the measured ones.", "threshold_shift_of_all_cells_V": {"mean": -0.283, "standard_error": 0.065, "cells": 126, "mean_from_the_stack_with_no_layer": -0.012}, "r2SCAN": {"vacuum_step_hafnia_less_silica_eV": -0.815, "slab_gap_eV": 2.301, "highest_filled_state_shares": {"O": 0.96, "Si": 0.0, "Hf": 0.04, "Ge": 0.0, "V": 0.0}, "lowest_empty_state_shares": {"O": 0.24, "Si": 0.0, "Hf": 0.05, "Ge": 0.0, "V": 0.7}, "threshold_shift_V": -0.161, "largest_force_left_eV_per_angstrom": 0.339, "dopants": {"Ge": {"effective_coordination_number": 3.98, "oxygen_bond_angstrom": 1.743, "share_of_its_oxygens_on_Si": 0.14, "share_of_its_oxygens_on_Hf": 0.43}, "V": {"effective_coordination_number": 3.93, "oxygen_bond_angstrom": 1.718, "share_of_its_oxygens_on_Si": 0.08, "share_of_its_oxygens_on_Hf": 0.79}}, "Si_O_Si_bridges": 46, "oxygens_on_one_Si": 4, "O_O_bonds": 0}, "structure_from_the_learned_potentials": {"cell_angstrom": [10.5, 10.5, 30.0], "elements": "O O O O O O Si O Si Si Si O O O O O Si Si Si O O O O O O Si Si Si O O O Si O O O O Si O O O O Si O O O O Si Si O O Si Si O O Si O O O O O Si Si Si Si O O O Si O O O Si O O Hf O O Hf O Hf O O O Hf O Hf O O O O Hf O Hf Hf Hf Hf O O O O O O Hf O O O Hf O Hf O O O O Hf O O Hf Hf O O O Hf O O Hf O Hf O O O Hf Hf O O O Hf Hf O O O O Hf O O O Ge O O O V O O V O O V O O O O O V V V O Ge O O O O O", "tags": "101110011011010001010010011000100001011110010000100011110011111001010101211122122221221112212111211211222111121122221212211221122111221221112221111111111111111111111111111", "positions_angstrom": [[7.804, 2.666, 9.83], [5.072, 6.774, 6.584], [5.988, 5.574, 9.575], [7.942, 4.408, 11.758], [1.046, 8.248, 12.037], [7.881, 7.636, 6.246], [1.552, 8.604, 6.589], [6.228, 7.652, 11.119], [4.375, 5.521, 9.795], [4.148, 9.952, 6.421], [8.143, 0.202, 11.79], [3.85, 6.949, 10.418], [2.979, 3.093, 6.491], [3.122, 2.524, 12.137], [3.766, 5.393, 8.313], [9.77, 1.144, 8.678], [4.413, 2.364, 6.722], [5.349, 9.856, 13.076], [8.202, 1.289, 9.082], [4.063, 4.484, 10.964], [1.189, 4.68, 8.073], [5.832, 3.13, 6.414], [1.782, 0.23, 12.206], [2.469, 7.542, 7.453], [9.342, 5.638, 5.525], [0.898, 6.701, 11.668], [3.225, 0.92, 11.979], [9.357, 4.074, 5.972], [6.7, 7.83, 8.438], [0.802, 9.751, 7.452], [1.086, 6.54, 10.056], [0.252, 5.694, 8.934], [4.373, 0.968, 5.874], [9.897, 6.681, 7.933], [2.63, 5.498, 5.99], [8.316, 6.639, 10.209], [3.447, 0.871, 8.875], [8.208, 1.774, 12.217], [0.622, 9.852, 10.023], [5.836, 2.751, 11.595], [9.945, 6.1, 12.113], [7.42, 2.819, 6.694], [1.883, 1.278, 8.692], [4.786, 3.837, 13.686], [0.444, 3.66, 5.884], [4.423, 2.023, 8.311], [1.805, 4.212, 6.616], [0.62, 0.262, 8.692], [6.842, 10.088, 12.526], [3.784, 10.035, 8.014], [9.432, 7.019, 6.393], [6.34, 7.835, 6.86], [4.387, 0.655, 13.149], [9.853, 4.693, 9.862], [6.818, 6.954, 9.785], [1.936, 5.83, 12.597], [8.34, 2.939, 5.286], [7.462, 1.465, 7.627], [4.353, 9.052, 12.049], [3.729, 0.623, 10.45], [4.469, 3.443, 12.153], [8.971, 5.402, 11.023], [4.7, 7.555, 11.638], [3.541, 6.37, 7.039], [8.438, 3.956, 7.37], [7.868, 0.103, 10.155], [2.795, 9.296, 5.716], [7.418, 2.921, 11.377], [5.598, 9.187, 6.296], [9.592, 10.042, 12.145], [0.24, 7.899, 5.85], [0.626, 9.749, 11.632], [7.738, 3.194, 22.696], [1.016, 2.447, 16.699], [2.615, 6.653, 20.656], [0.667, 7.273, 20.404], [7.738, 10.195, 22.696], [3.9, 1.44, 23.193], [0.178, 5.339, 17.345], [1.234, 6.689, 24.288], [7.782, 1.442, 24.653], [10.266, 6.691, 22.894], [10.266, 3.191, 22.896], [7.818, 3.147, 20.423], [2.529, 4.94, 24.664], [1.235, 3.189, 24.289], [1.318, 4.915, 21.026], [4.532, 7.031, 19.253], [0.383, 3.812, 13.968], [7.782, 4.942, 24.651], [6.489, 3.189, 24.283], [9.056, 4.673, 20.745], [9.152, 4.94, 23.181], [2.15, 3.068, 20.643], [4.524, 1.531, 18.62], [7.628, 10.376, 20.541], [0.088, 1.44, 24.709], [3.878, 5.07, 21.051], [1.088, 1.35, 20.651], [5.342, 1.439, 24.714], [4.542, 6.711, 13.029], [6.371, 4.199, 19.613], [1.235, 10.189, 24.289], [0.088, 4.941, 24.71], [2.488, 6.693, 22.707], [4.21, 5.142, 17.209], [4.771, 3.918, 15.683], [9.48, 7.075, 18.665], [4.682, 4.954, 19.172], [10.264, 10.189, 22.898], [3.675, 1.411, 21.01], [3.276, 8.51, 21.064], [5.013, 10.19, 22.901], [6.489, 6.689, 24.282], [2.529, 1.443, 24.665], [5.342, 8.439, 24.714], [8.002, 9.667, 16.949], [9.152, 1.44, 23.181], [3.645, 3.235, 19.21], [2.487, 3.194, 22.706], [7.739, 6.694, 22.696], [0.061, 5.235, 19.486], [6.664, 3.788, 16.564], [2.53, 8.442, 24.663], [3.901, 8.439, 23.191], [0.724, 9.678, 19.395], [2.375, 6.042, 16.819], [5.342, 4.94, 24.714], [7.781, 8.441, 24.65], [8.605, 2.807, 18.473], [2.492, 10.353, 20.505], [0.605, 1.386, 18.378], [0.088, 8.438, 24.711], [5.013, 3.19, 22.901], [0.298, 1.164, 14.295], [6.489, 10.188, 24.283], [9.152, 8.44, 23.18], [10.046, 0.128, 16.914], [8.794, 1.439, 21.041], [6.374, 1.314, 19.772], [5.013, 6.689, 22.899], [3.9, 4.939, 23.192], [2.487, 10.196, 22.707], [2.504, 0.963, 18.547], [5.513, 8.93, 14.429], [0.156, 2.63, 15.224], [2.276, 5.803, 18.822], [8.945, 2.809, 15.646], [6.27, 8.801, 20.425], [10.155, 10.265, 15.131], [8.832, 7.83, 16.395], [8.599, 9.783, 18.879], [7.828, 2.633, 16.929], [5.737, 6.077, 15.288], [7.141, 1.062, 16.925], [10.273, 6.977, 16.715], [0.677, 3.301, 19.168], [6.272, 8.75, 17.68], [1.111, 7.79, 17.271], [4.243, 9.94, 19.044], [2.718, 4.662, 15.259], [10.052, 8.404, 19.685], [5.312, 8.579, 19.078], [4.83, 7.283, 14.677], [4.534, 2.264, 16.786], [1.441, 5.161, 14.119], [0.543, 8.991, 14.787], [3.459, 7.373, 15.687], [8.459, 9.997, 14.978], [0.77, 6.375, 15.209], [9.047, 8.686, 21.043]]}, "structure_after_r2SCAN": {"cell_angstrom": [10.5, 10.5, 30.0], "elements": "O O O O O O Si O Si Si Si O O O O O Si Si Si O O O O O O Si Si Si O O O Si O O O O Si O O O O Si O O O O Si Si O O Si Si O O Si O O O O O Si Si Si Si O O O Si O O O Si O O Hf O O Hf O Hf O O O Hf O Hf O O O O Hf O Hf Hf Hf Hf O O O O O O Hf O O O Hf O Hf O O O O Hf O O Hf Hf O O O Hf O O Hf O Hf O O O Hf Hf O O O Hf Hf O O O O Hf O O O Ge O O O V O O V O O V O O O O O V V V O Ge O O O O O", "tags": "101110011011010001010010011000100001011110010000100011110011111001010101211122122221221112212111211211222111121122221212211221122111221221112221111111111111111111111111111", "positions_angstrom": [[7.757, 2.657, 9.833], [5.072, 6.774, 6.584], [5.979, 5.593, 9.591], [7.954, 4.424, 11.757], [1.051, 8.291, 12.046], [7.881, 7.636, 6.246], [1.552, 8.604, 6.589], [6.226, 7.69, 11.109], [4.364, 5.561, 9.792], [4.148, 9.952, 6.421], [8.119, 0.223, 11.763], [3.854, 7.009, 10.382], [2.979, 3.093, 6.491], [3.07, 2.592, 12.107], [3.766, 5.393, 8.313], [9.77, 1.144, 8.678], [4.413, 2.364, 6.722], [5.316, 9.954, 13.028], [8.202, 1.289, 9.082], [4.027, 4.534, 10.95], [1.189, 4.68, 8.073], [5.832, 3.13, 6.414], [1.741, 0.29, 12.225], [2.469, 7.542, 7.453], [9.342, 5.638, 5.525], [0.899, 6.755, 11.621], [3.178, 0.993, 11.966], [9.357, 4.074, 5.972], [6.7, 7.83, 8.438], [0.802, 9.751, 7.452], [1.074, 6.595, 10.013], [0.252, 5.694, 8.934], [4.373, 0.968, 5.874], [9.897, 6.681, 7.933], [2.63, 5.498, 5.99], [8.312, 6.647, 10.206], [3.447, 0.871, 8.875], [8.174, 1.789, 12.199], [0.619, 9.866, 10.03], [5.808, 2.841, 11.661], [9.946, 6.166, 12.092], [7.42, 2.819, 6.694], [1.883, 1.278, 8.692], [4.637, 3.992, 13.685], [0.444, 3.66, 5.884], [4.423, 2.023, 8.311], [1.805, 4.212, 6.616], [0.62, 0.262, 8.692], [6.804, 10.111, 12.457], [3.784, 10.035, 8.014], [9.432, 7.019, 6.393], [6.34, 7.835, 6.86], [4.347, 0.739, 13.122], [9.866, 4.704, 9.879], [6.815, 6.967, 9.791], [1.936, 5.834, 12.488], [8.34, 2.939, 5.286], [7.462, 1.465, 7.627], [4.342, 9.131, 11.997], [3.707, 0.663, 10.454], [4.411, 3.525, 12.166], [8.977, 5.424, 11.026], [4.692, 7.63, 11.605], [3.541, 6.37, 7.039], [8.438, 3.956, 7.37], [7.871, 0.094, 10.134], [2.795, 9.296, 5.716], [7.385, 2.953, 11.381], [5.598, 9.187, 6.296], [9.564, 10.068, 12.136], [0.24, 7.899, 5.85], [0.607, 9.787, 11.638], [7.33, 3.732, 22.574], [0.603, 2.779, 16.612], [2.254, 7.175, 20.521], [0.362, 7.917, 20.302], [7.329, 10.733, 22.575], [3.491, 1.978, 23.072], [-0.337, 5.951, 17.08], [0.826, 7.227, 24.167], [7.374, 1.98, 24.532], [9.858, 7.229, 22.773], [9.857, 3.729, 22.775], [7.518, 3.64, 20.302], [2.121, 5.478, 24.543], [0.826, 3.727, 24.167], [0.923, 5.488, 20.869], [4.077, 7.497, 19.146], [0.234, 3.912, 13.821], [7.373, 5.479, 24.53], [6.08, 3.726, 24.161], [8.715, 5.159, 20.555], [8.743, 5.478, 23.059], [1.737, 3.623, 20.513], [4.101, 2.002, 18.652], [7.205, 10.871, 20.448], [-0.32, 1.977, 24.587], [3.502, 5.585, 20.941], [0.644, 1.929, 20.581], [4.934, 1.976, 24.593], [4.514, 6.825, 13.011], [6.073, 4.644, 19.432], [0.826, 10.726, 24.167], [-0.321, 5.479, 24.589], [2.08, 7.231, 22.586], [3.914, 5.516, 17.15], [4.532, 4.206, 15.679], [8.955, 7.579, 18.821], [4.382, 5.426, 19.11], [9.856, 10.727, 22.776], [3.253, 1.911, 20.879], [2.918, 9.042, 20.938], [4.604, 10.727, 22.78], [6.08, 7.226, 24.16], [2.121, 1.981, 24.544], [4.933, 8.976, 24.592], [7.564, 9.963, 16.891], [8.744, 1.978, 23.06], [3.286, 3.775, 19.136], [2.078, 3.732, 22.584], [7.331, 7.231, 22.574], [-0.295, 5.808, 19.276], [6.432, 4.094, 16.525], [2.121, 8.98, 24.541], [3.493, 8.977, 23.07], [0.274, 10.28, 19.261], [2.115, 6.393, 16.657], [4.933, 5.477, 24.592], [7.372, 8.979, 24.529], [8.371, 3.039, 18.339], [2.006, 10.858, 20.404], [0.138, 1.865, 18.362], [-0.321, 8.976, 24.589], [4.604, 3.727, 22.78], [0.031, 1.256, 14.246], [6.08, 10.726, 24.162], [8.744, 8.977, 23.059], [9.701, 0.391, 16.769], [8.404, 1.921, 20.925], [5.96, 1.784, 19.682], [4.605, 7.226, 22.778], [3.491, 5.477, 23.071], [2.078, 10.733, 22.585], [2.066, 1.535, 18.526], [5.452, 9.096, 14.422], [-0.162, 2.784, 15.09], [1.821, 6.335, 18.65], [8.61, 3.015, 15.411], [5.814, 9.314, 20.33], [9.735, 10.434, 15.072], [8.509, 8.187, 16.387], [8.148, 10.272, 18.768], [7.57, 2.906, 16.793], [5.585, 6.316, 15.344], [6.813, 1.386, 16.779], [10.068, 7.484, 16.185], [0.317, 3.869, 19.0], [5.82, 9.131, 17.608], [0.8, 8.19, 17.037], [3.771, 10.414, 18.908], [2.514, 4.839, 15.237], [9.616, 8.898, 19.63], [4.836, 9.062, 19.01], [4.716, 7.482, 14.638], [4.234, 2.62, 16.786], [1.32, 5.234, 13.998], [-0.101, 8.954, 14.752], [3.28, 7.652, 15.538], [8.052, 10.358, 14.887], [0.714, 6.586, 14.939], [8.607, 9.227, 20.97]]}, "run_times": ["melt and quench of 2 cells with the learned potential PET-MAD, 64 runs (171 atoms): 2,425 to 5,981 s each on 4 vCPUs (AMD EPYC, Intel Xeon).", "r²SCAN relaxation, 128 runs (171 atoms): 120 to 1,253 s each on 16 vCPUs (AMD EPYC, Intel Xeon).", "HSE06 single point, 4 runs (171 atoms): 640 to 1,909 s each on 16 vCPUs (AMD EPYC, Intel Xeon)."]}